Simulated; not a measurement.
{"formula": "HfTiN", "space_group": "Pmn2_1", "property": "optical response and colour of a metal", "method": {"name": "r²SCAN", "program": "dft", "known_error": "In our tests on 21 metals, its reflectance near 633 nm missed the measured one by 4 percentage points in the median, but by 19 to 28 in copper, TiN and AuAl₂, and in an earlier test by 38 in VN."}, "notes": ["The spectrum is that of independent particles, without local fields or spin–orbit coupling. The free electrons' damping isn't calculated, but taken as 0.1 eV. The transitions between bands are smeared by 0.1 eV, and their lifetimes, which would smooth peaks and dips, are left out.", "A reflectance is a flat surface's at normal incidence, and the colour is that of its mirror reflection in daylight. They and ε are means over polarisations. The film is free-standing and has that mean ε, and the sunlight is AM1.5G. The sphere is far smaller than the wavelength, and a value for a range is a mean over photon energy.", "The lowest plasmon is taken as the first energy at which ε₁ rises through zero with an ε₂ under 2, or under 5 if that zero is sharp. The strongest peak of energy loss can lie far higher. Over 8 eV ε₁ often grazes zero, so the plasmon can be many eV wide, and another zero could have counted. Its energy hasn't been tested against measurement."], "values": {"unscreened_plasma_energy_of_free_electrons_eV": 3.7, "least_unscreened_plasma_energy_over_polarisations_eV": 2.92, "polarisation_of_plasmon_and_onset": "along a", "lowest_plasmon_eV": 15.06, "interband_onset_eV": null, "reflectance_percent": {"450 nm": 49, "550 nm": 47, "633 nm": 47, "650 nm": 47}, "permittivity_at_633_nm": {"ε1": 5.4, "ε2": 17}, "interband_ε2": {"0.5 eV": 32, "0.75 eV": 32, "1 eV": 25, "1.25 eV": 20, "1.5 eV": 17, "2 eV": 17, "3 eV": 13, "5 eV": 7.3}, "colour_CIELAB": {"L*": 75, "a*": 0, "b*": -1, "C*": 1}, "sunlight_absorbed_by_an_opaque_piece_percent": 48, "daylight_through_a_10_nm_film_percent": 26, "width_of_hyperbolic_range_eV": 0.0, "absorption_of_a_small_sphere_in_water_um2_per_um3": {"400 to 700 nm": 15, "700 to 1350 nm": 6.9}, "mean_interband_ε2_from_800_to_2500_nm": 25}, "structure": {"cell": {"a": 3.136, "b": 5.213, "c": 5.074}, "sites": [["Hf", "2a", 0, 0.0635, 0], ["Ti", "2a", 0, 0.4346, 0.4419], ["N", "2a", 0, 0.7293, 0.7275]], "relaxed_in": "r²SCAN", "starting_structure": "a calculated one from the Open Quantum Materials Database"}, "ground_state": {"method": "r²SCAN", "program": "dft", "energy_above_hull_meV_per_atom": 50, "magnetic_order": "none"}, "notes_on_the_results": {"notes": ["The free electrons' plasma energy is 3.70 eV (4.7 along a, 2.9 along b and 3.2 along c). The plasmon is given for light polarised along a, where the crystal conducts best. That polarisation's ε₁ first rises through zero at 1.57 eV, but with an ε₂ of 13 that is too damped to count as a plasmon. The lowest zero that is sharp, or has little loss, is the plasmon at 15.06 eV.", "For light polarised along a, the ε₂ of the transitions between bands is already over 1 at 0.3 eV, the lowest energy that is looked at, so no onset is given. A clear window, in which it stays under 1 just above the plasmon, is looked for only where the plasmon lies under 5 eV.", "At 633 nm, depending on the polarisation, it reflects 45% along a, 52% along b and 44% along c, a contrast of 8 points.", "The absorption of a small sphere of it in water has no strong, clear peak between 0.5 and 5 eV, but rises to 47 μm² per μm³ by 5 eV. The sphere's plasmon needs ε₁ near −3.5 and a small ε₂.", "From 2.46 eV to 4.50 eV, ε₁ is negative for one polarisation and positive for another, and that is the widest of several such stretches. But to count as hyperbolic it has to be larger in size than ε₂ in both, and no such range is 0.05 eV wide. Within that stretch it comes nearest at 3.68 eV, where ε is 2.2 + 7.5i along a, −0.22 + 9.0i along b and −2.3 + 10i along c.", "The remaining notes are on the crystal's structure and ground state.", "Another structure of this formula, one from OQMD in space group Cmmm, lies 30 meV per atom below the crystal."]}, "run_times": {"this_property": ["r²SCAN single point with independent-particle optics (6 atoms, 756 k-points, 378-point k-mesh for the optics, 91 bands, k·p interpolation between the k-points): 79 s on 4 vCPUs (AMD EPYC)."]}}